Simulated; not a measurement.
{"formula": "Sc4Pt3", "space_group": "R-3", "property": "electric field gradients and quadrupole couplings", "method": {"name": "r²SCAN", "program": "dft", "known_error": "These runs use's own PAW data, which differ from the ground state's."}, "notes": ["The gradients are for atoms at rest. Vzz is the tensor's principal value of largest size. A coupling is the size of eQVzz/h, for the isotope's tabulated quadrupole moment Q (Stone, IAEA, INDC(NDS)-0833, 2021). A site's number counts its element's sites in the structure's order.", "Spin–orbit coupling is left out, which can move the gradients at and beside Pt. In our tests it moved some heavy elements' by next to nothing, and Bi's in Bi₂Se₃ by over half.", "We haven't compared a gradient at Pt with measurement, so the known error doesn't cover it."], "caution": "Some of these results are doubtful; see the notes after them.", "structure": {"cell": {"a": 12.176, "c": 6.136}, "sites": [["Sc", "3a", 0, 0, 0], ["Sc", "3b", 0, 0, 0.5], ["Sc", "18f", 0.0585, 0.2593, 0.1638], ["Pt", "18f", 0.0459, 0.2219, 0.7266]], "relaxed_in": "r²SCAN", "starting_structure": "a calculated one from the Alexandria database"}, "values": {"sites": {"Sc1": {"Vzz_1e21_V_per_m2": -0.18, "asymmetry": 0.0, "isotope": "45Sc", "quadrupole_coupling_size_MHz": 0.976, "highest_NQR_line_MHz": 0.209}, "Sc2": {"Vzz_1e21_V_per_m2": 0.38, "asymmetry": 0.0, "isotope": "45Sc", "quadrupole_coupling_size_MHz": 2.0, "highest_NQR_line_MHz": 0.428}, "Sc3": {"Vzz_1e21_V_per_m2": -1.15, "asymmetry": 0.19, "isotope": "45Sc", "quadrupole_coupling_size_MHz": 6.12, "highest_NQR_line_MHz": 1.31}, "Pt": {"Vzz_1e21_V_per_m2": -12.1, "asymmetry": 0.62, "Vzz_axis": "at 72° to its shortest bond (to Sc)"}}}, "ground_state": {"method": "r²SCAN", "program": "dft", "energy_above_hull_meV_per_atom": 59, "magnetic_order": "none"}, "notes_on_the_results": {"notes": ["By Löwdin's projections in the DFT code, Pt's d orbitals hold 9.03 electrons, and dxy + dx²−y² − (dxz + dyz)/2 − dz² is +0.02, with z along the axis of Vzz. These counts move charge from anions to cations, so they compare only between sites with like neighbours, and to about 0.03 electron. A positive imbalance makes Vzz more positive, but uneven p orbitals, which aren't counted, often outweigh it.", "The gradient at Pt is what is left of large parts that cancel.", "At Sc1, Sc2 and Sc3, a coarser mesh of k-points may change the gradient by up to a quarter, or by 0.04 × 10²¹ V/m² where it is small.", "The remaining notes are on the crystal's structure and ground state.", "Another structure of this formula, one from Alexandria in space group R-3m, lies 55 meV per atom below the crystal."]}, "run_times": {"this_property": ["r²SCAN single point with electric field gradients (14 atoms, 864 k-points): 3.0 min on 4 vCPUs (Intel Xeon).", "r²SCAN single point with electric field gradients on a coarser k-mesh as a check (14 atoms, 320 k-points): 72 s on 4 vCPUs (Intel Xeon).", "r²SCAN single point (14 atoms, 320 k-points): 13 s on 16 vCPUs (AMD EPYC).", "Together these used 20 vCPU-minutes."]}}